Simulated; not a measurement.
{"formula": "ZnWO3F2", "space_group": "Cmcm", "property": "point defect", "of": {"defect": "S on F's site"}, "method": {"name": "r²SCAN supercell at one k-point, searched from several starting structures in PBEsol, corrected for its size, and set against HSE06's band edges", "program": "VASP 6.6.1, with our DFT code for the band edges and the permittivity, and pydefect 0.10.1 for the correction", "known_error": "Twenty-four acceptors' levels were 0.26 eV from measured ones on average, and mostly too deep; formation energies were 0.5 eV off for Schottky and Frenkel pairs, nearly all in halides, and a like calculation of neutral oxygen vacancies was 0.8 eV off."}, "notes": ["Charges from +3 to −1 were calculated, in a supercell of 70 atoms whose images lie 9.6 Å apart. There, at one mean-value k-point, away from Γ, VASP relaxed 15 defect structures with PBEsol, and then, with r²SCAN, the best at each charge that the defect held. A relaxation stops, often at its first step in the second functional, once it is predicted to gain under 4 meV more in the first or 8 meV in the second, and that gain is counted. One that runs out of steps may have up to 50 meV left. The size correction (after Kumagai and Oba) uses a static permittivity of 9 to 62 by axis.", "The band edges are HSE06's, by our DFT code, 5.0 eV apart. Aligned by the mean electrostatic potential, HSE06's valence-band top lies 0.82 eV below r²SCAN's, and its conduction-band bottom 0.42 eV above r²SCAN's, whose gap is 3.81 eV with the supercell's settings. These values leave out spin–orbit coupling, which narrows the ground state's gap by 0.03 eV. Unless it is said below, a deep level stays put while those edges move, so its depth changes by that edge's shift.", "Only the nearest neighbours are listed, so longer bonds may be left out.", "The remaining notes are on the crystal's structure and ground state.", "In a wide-gap oxide of Ti, V, Nb, Ta, Mo or W, the gap in r²SCAN is typically 0 to 15% below the measured edge of absorption, by our tests."], "caution": "Some of these results are doubtful; see the notes after them.", "structure": {"cell": {"a": 3.655, "b": 10.042, "c": 9.627}, "sites": [["Zn", "4a", 0, 0, 0], ["W", "4c", 0, 0.2686, 0.25], ["O", "4c", 0, 0.8136, 0.25], ["O", "8f", 0, 0.157, 0.11], ["F", "8f", 0, 0.4296, 0.1095]], "relaxed_in": "r²SCAN", "starting_structure": "a calculated one from the Open Quantum Materials Database"}, "values": {"stable_charges": null, "transition_levels": null, "formation_energy_with_fermi_level_at_valence_band_top_eV": null, "formation_energy_with_fermi_level_in_mid_gap_eV": null}, "ground_state": {"method": "r²SCAN", "program": "our DFT code", "energy_above_hull_meV_per_atom": 14, "magnetic_order": "none"}, "notes_on_the_results": {"notes": ["The defect's levels aren't settled, since at a charge of +3, 0 and −1 the whole cell rearranged. Started from the same rearrangement, the perfect supercell gains nothing that matters in PBEsol, so the rearrangement is the defect's own, and reaches too far for this cell.", "The study goes on without counting those runs of the defect, so none of the numbers below is settled. As the Fermi level rises through the gap, the defect's charge goes from +3 to 0, then −1. (+3/0) lies 2.56 eV above the valence-band top and 2.48 eV below the conduction-band bottom. It takes more than one electron at once (negative U), and there the charge +2 lies 1.18 eV higher and +1 lies 0.11 eV higher. (0/−1) lies 2.87 eV above the valence-band top and 2.17 eV below the conduction-band bottom.", "At a charge of −1, it has 2 Zn at 2.28 Å, 1 W at 2.41 Å and 1 F at 2.77 Å, where F had 1 W at 2.11 Å, 2 Zn at 2.22 Å, 1 F at 2.54 Å and 2 O at 2.55 Å (of which 2 O are now 2.85 Å away), and lies 0.5 Å off the site. At a charge of 0, with one unpaired electron and 73% of the atoms' spin on one S, it has 2 Zn at 2.38 Å, 1 W at 2.52 Å, 2 F at 2.55 to 2.70 Å and 2 O at 2.85 Å, where F had 1 W at 2.11 Å, 2 Zn at 2.22 Å, 2 F at 2.54 to 2.70 Å and 2 O at 2.55 Å, and lies 0.4 Å off the site. At a charge of +3, it has 1 O at 1.59 Å and 1 F at 1.70 Å, where F had 1 W at 2.11 Å, 2 Zn at 2.22 Å, 1 F at 2.54 Å and 2 O at 2.55 Å (of which 2 Zn are now 2.77 to 3.03 Å away, 1 W is now 2.80 Å away and 2 O are now 2.88 to 2.92 Å away), and lies 1.1 Å off the site, and one F atom has moved 0.8 Å towards the defect's site.", "Formation energy, not settled: 2.28 eV with the Fermi level in mid-gap (−5.28 eV at the valence-band top and 0.23 eV at the conduction-band bottom), under the conditions of growth that favour the defect most, with chemical potentials, counted from the elements at 0 K, of 0.00 eV for S and −2.90 eV for F, in equilibrium with elemental S, solid ZnF₂ from the Materials Project and solid ZnS from the Materials Project. Where the energy is below zero, the defect would form until it had moved the Fermi level. These energies put the crystal 14 meV per atom above its competing phases of other formulas, which is within the functional's error, so it is taken as level with them, which narrows the chemical potentials' range or fixes them.", "At a charge of −1 the defect can capture a hole from the valence-band top, which frees 2.87 eV. Its luminescence isn't settled, since its levels aren't, so these numbers are only for information. The atoms then move, by 4.0 amu^½ Å in mass-weighted distance, and give 1.11 eV to phonons, so the emission peaks at 1.75 eV. Of that relaxation, 0.45 eV is the correction for the cell's size, mostly for the ions' polarisation beyond it. The motion and its forces are only those within the cell. By the forces that set off that motion, the phonons' mean energy is 47 meV, and so the Huang–Rhys factor is 24. That makes the band 0.54 eV wide at half its height in the cold, and 0.63 eV at 300 K. The two states' parabolas cross 0.69 eV up, which is the classical barrier to capture without light. Any error in HSE06's gap passes into these energies.", "At a charge of +3, +2, +1, 0 and −1 at least one starting structure didn't settle, or rearranged the whole cell, and is left out.", "These further numbers aren't settled. States at a charge of +3, 0 and −1 aren't counted, since the whole cell rearranged. If they are counted, then by r²SCAN's own states, at +3, +2, +1, 0 and −1, (+3/−1) lies 2.19 eV below the conduction-band bottom, and the uncounted state at a charge of 0 misses being stable by 0.04 eV. The formation energy in mid-gap is then 1.19 eV, under the conditions of growth that favour the defect most.", "The remaining notes are on the crystal's structure and ground state.", "The crystal's relaxation began in space group P2_1/m with 14 atoms in the primitive cell, and ended within 0.03 Å of the higher symmetry of space group Cmcm."]}, "run_times": {"this_property": ["Our DFT code, r²SCAN single point, 2 runs (14 atoms): 8 s (60 k-points) and 16 s (234 k-points) on 4 vCPUs (AMD EPYC).", "Our DFT code, HSE06 single point with band energies (14 atoms, 30 k-points, bands at 7 k-points): 61 s on 16 vCPUs (AMD EPYC).", "Our DFT code, r²SCAN single point with band energies (14 atoms, 108 k-points, bands at 4 k-points): 12 s on 4 vCPUs (AMD EPYC).", "Our DFT code, r²SCAN DFPT Γ-point phonons, permittivity and Born charges with their ground state (14 atoms, 60 k-points, further k-points of its own for the field's response): 36 s on 16 vCPUs (AMD EPYC).", "pydefect, finite-size charge corrections, 19 runs: 2 to 3 s each on 4 vCPUs, summing to 49 s.", "Its runs, timed or not, include those on the perfect crystal, and any on an element, but not those behind its hull of competing phases."]}}